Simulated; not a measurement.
{"formula": "Li2BaSb2", "space_group": "I4/mmm", "property": "orbital make-up of the electronic states", "method": {"name": "r²SCAN+rVV10, with Löwdin's projections of the states", "program": "our DFT code", "known_error": "In our tests on 61 crystals, our DFT code and VASP agreed within 0.05 eV on a centre and 1 point on a share nine times in ten, but another choice of orbitals often changes a share by 10 to 60% of itself, and typically moves a centre by 0.1 eV, or by 0.3 for an early metal's d and 0.7 for a metal's p."}, "notes": ["Our DFT code projects the states on free atoms' orbitals, made orthogonal by Löwdin's method, and our own script averages over energy, so counts and shares are approximate.", "A shell's centre is the mean energy of the middle 80% of its filled states, over all its element's atoms, and its marks are the means around their 10% and 90% points. Its count includes its share of the bonds, so a formally empty shell has one too.", "Energies are from the valence-band top, and states are counted down to −17 eV. A shell may have gaps between its marks, so its centre is a mean and needn't be a level. Weight in a distant band can pull a mark far out, and the centre too.", "The shares of the highest filled and the lowest empty state are means over any states that are degenerate with them. Those within 0.3 eV can differ, since a flatter band nearby can outweigh that state.", "The rest of the states lies in shells that aren't named, such as most elements' outer s, or in no orbital, as between the atoms. Most metals' empty p shells aren't projected on, so their neighbours' counts and shares take in part of that weight.", "The empty d shell of Ba is projected on for the shares, and not for the counts.", "The d shell of Ba is wide enough to take in part of the neighbours' states, so its weight in the filled states can be too high.", "These states are calculated without spin–orbit coupling, which would split Ba 5p and Sb 5p, and could mix or swap the make-up of the band edges."], "caution": "The crystal's structure or ground state is in some doubt; see the notes after the results.", "values": {"filled_shells": {"Ba 5p": {"electrons_per_atom": 6.0, "centre_eV": -14.07, "lower_mark_eV": -14.2, "upper_mark_eV": -13.8}, "Sb 5s": {"electrons_per_atom": 1.7, "centre_eV": -9.17, "lower_mark_eV": -10.3, "upper_mark_eV": -7.3}, "Sb 5p": {"electrons_per_atom": 4.4, "centre_eV": -2.32, "lower_mark_eV": -4.1, "upper_mark_eV": -0.9}}, "shares_within_0.3_eV_of_the_valence_band_top_percent": {"Sb 5p": 83, "Ba 5d": 13, "Sb 5s": 1, "the rest": 4}, "shares_within_0.3_eV_of_the_conduction_band_bottom_percent": {"Sb 5p": 43, "Ba 5d": 26, "Sb 5s": 10, "the rest": 21}, "shares_of_the_highest_filled_state_percent": {"Sb 5p": 90, "Ba 5d": 7, "the rest": 2}, "shares_of_the_lowest_empty_state_percent": {"Sb 5p": 38, "Ba 5d": 24, "Sb 5s": 10, "the rest": 27}}, "structure": {"cell": {"a": 4.795, "c": 11.654}, "sites": [["Li", "4d", 0, 0.5, 0.25], ["Ba", "2a", 0, 0, 0], ["Sb", "4e", 0, 0, 0.3769]], "relaxed_in": "r²SCAN+rVV10", "starting_structure": "a calculated one from the Open Quantum Materials Database"}, "ground_state": {"method": "r²SCAN+rVV10", "program": "our DFT code", "energy_above_hull_meV_per_atom": 0, "magnetic_order": "none"}, "notes_on_the_results": {"notes": ["The highest energy at which Ba 5p holds most of the states is −13.91 eV, and the next band begins 3.25 eV above that.", "The remaining notes are on the crystal's structure and ground state.", "In r²SCAN+rVV10, a gap as narrow as this crystal's is often half the real one, or less."]}, "run_times": {"this_property": ["Our DFT code, r²SCAN+rVV10 single point with density of states, 2 runs (5 atoms, 7×7×7 k-mesh, 13×13×13 k-mesh for the density of states): 7 to 9 s each on 16 vCPUs.", "Of these, the runs added for the analysis of the shells (methods run: r²SCAN+rVV10) used 2.4 vCPU-minutes.", "Of these, the runs added for the analysis of the band edges (methods run: r²SCAN+rVV10) used 1.9 vCPU-minutes.", "A calculation may also rest on runs that weren't added for it."]}}